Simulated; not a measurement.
{"property": "charge levels of a point defect", "host": "rock-salt MgO", "formula": "MgO", "space_group": "Fm-3m", "defect": "an interstitial H", "symbol": "H_i", "method": "The defects' values and the gaps are calculated by DFT, and not measured. The main ones are the hybrid HSE06's, with PBE0's and r²SCAN's beside them where those were obtained. The program is the DFT code, a plane-wave PAW code, at 420 eV, with one mean-value k-point in each supercell. In every functional the cell is held at r²SCAN's lattice, and the host's sites and the distances between them are r²SCAN's. At each charge r²SCAN relaxed many starts in the small cell (sites, bonds made or broken, spins and random moves), and the best of those in the main cell. HSE06 then relaxed the best few at the charges that might be stable, with further starts where a carrier might settle on one atom. PBE0, whose gap is wider, relaxed HSE06's lowest states again. Charged cells have Kumagai and Oba's correction (Phys. Rev. B 89, 195205), by our own code, with the static permittivity. Band edges are the perfect crystal's in the same functional, a hybrid's from a coarse mesh plus r²SCAN's change to a fine one, and they aren't shifted to the measured gap. As a check of the size, r²SCAN's lowest structures were relaxed again in the large cell. There is no spin–orbit coupling, dispersion term or vibrational energy. Each run's spin is collinear and fixed. Open shells with no net spin were tried only on dangling bonds in a covalent crystal, or where some moments had turned over by themselves. Holes on separate anions were mostly tried only with parallel spins, so their net spin is undecided.", "known_error": "Against 60 measured levels of pairs, most of them in Si and none a deep one in an oxide, this method's HSE06 missed by 0.09 eV on average and by at most 0.42, so close levels or spins may be in the wrong order, and 14 of the 60 came out metastable or at or beyond a band's edge. Against 18 measured binding energies HSE06 missed by 0.21 eV on average and by at most 0.74, nearly always binding too strongly. Other functionals' values weren't checked against measurements. Levels in wide-gap oxides and nitrides are probably less sure, since they move with the share of exact exchange. The large cell moved about 95% of r²SCAN's levels and bindings by 0.09 eV or less, though it tends to move a layered host's further. Searching 61 defects again, with three times the random moves, found a lower state in HSE06 for 5 of them, by 0.2 to 0.5 eV, and at 7 of 183 stable charges.", "definitions": "Each charge has the lowest sites, shape and spin that were found for it, so a level may join states on unlike sites. Levels are thermodynamic. Stable charges, structures and unlabelled values are HSE06's. A level at or just beyond an edge is of a localised state, and may lie inside the real gap, above all where HSE06's is too narrow. Another functional's values are for the same charges, from its own valence band, and may lie outside its own gap. They're left out where no such state was obtained in it, or its lowest isn't counted. A state isn't counted if a carrier has over 30% of its weight spread on the far half of the atoms, so shallow, hydrogen-like levels are missing, and such a donor or acceptor shows as charged across the gap. Nor is one in which the host breaks down at an extreme charge, by joining its anions with more holes than the parts bring or by further atoms leaving their sites, though most that have a milder charge's shape do count, as do most pairs with v_O at +2. Such states weren't searched in full. A state's energy is its cell's less the perfect cell's, with its electrons exchanged at the valence band's top and no reservoir for its atoms. Its nearest atoms are in Å from its middle. An atom's moment is the spin in its share of the cell, which can be a neighbour's dangling bond's. A small v is a vacancy.", "notes_with_values_in_HSE06_unless_they_name_another_method": [], "band_gap_eV": {"HSE06": 6.54, "PBE0": 7.28, "r2SCAN": 5.68}, "stable_charges_in_HSE06": [1, -1], "charge_transition_levels": [{"transition": "(+1/-1)", "above_valence_band_eV": {"HSE06": 4.84, "PBE0": 5.23, "r2SCAN": 4.03, "r2SCAN_in_the_large_cell": 4.02}, "below_conduction_band_in_HSE06_eV": 1.7}], "levels_of_metastable_charges_between": [{"transition": "(+1/0)", "above_valence_band_eV": {"HSE06": 5.52, "r2SCAN": 4.54}, "below_conduction_band_in_HSE06_eV": 1.02}, {"transition": "(0/-1)", "above_valence_band_eV": {"HSE06": 4.17, "r2SCAN": 3.51}, "below_conduction_band_in_HSE06_eV": 2.37}], "states": [{"method": "HSE06", "charge": 1, "stable_for_fermi_levels_eV": [0.0, 4.84], "net_spin_μB": 0, "structure": "One H lies between the sites, with 1 O at 0.97 Å.", "energy_eV": {"HSE06": -17.328}, "of_which_Kumagai_Oba_correction_eV": 0.2, "nearest_atoms": ["H 0.00 0.00 0.00", "O 0.56 0.56 0.56", "Mg 0.61 0.62 -1.72", "Mg -1.73 0.62 0.62", "Mg 0.62 -1.73 0.62", "O -1.50 0.56 -1.49", "O 0.56 -1.50 -1.49", "O -1.50 -1.50 0.57", "Mg -1.54 -1.54 -1.53", "Mg 2.73 0.55 0.55", "Mg 0.54 0.55 2.73", "Mg 0.55 2.73 0.55"]}, {"method": "HSE06", "charge": 0, "stable_for_fermi_levels_eV": null, "net_spin_μB": 1, "structure": "One H lies between the sites, with 4 Mg at 1.86 to 1.87 Å and 4 O at 1.92 to 1.93 Å. Its largest moments, in μB, are 0.50 on H, 0.11 on O, 0.11 on O, 0.11 on O and 0.11 on O.", "energy_eV": {"HSE06": -11.808}, "of_which_Kumagai_Oba_correction_eV": 0}, {"method": "HSE06", "charge": -1, "stable_for_fermi_levels_eV": [4.84, 6.54], "net_spin_μB": 0, "structure": "One H lies between the sites, with 4 Mg at 1.76 to 1.77 Å and 4 O at 2.09 Å.", "energy_eV": {"HSE06": -7.639}, "of_which_Kumagai_Oba_correction_eV": 0.179, "nearest_atoms": ["H 0.00 0.00 0.00", "Mg 1.02 1.02 -1.01", "Mg -1.02 -1.02 -1.02", "Mg -1.02 1.02 1.02", "Mg 1.02 -1.02 1.02", "O 1.20 -1.21 -1.20", "O -1.21 1.21 -1.20", "O 1.20 1.21 1.21", "O -1.21 -1.20 1.21"]}], "search": {"charges_tried": [-3, -2, -1, 0, 1], "r2SCAN_relaxations_in_the_small_cell": 221, "r2SCAN_relaxations_in_the_main_cell": 14, "HSE06_relaxations": 3}, "host_crystal": {"lattice": "relaxed in r²SCAN", "primitive_cell_Å": ["2.1022 -2.1022 0.0000", "-2.1022 0.0000 -2.1022", "2.1022 2.1022 0.0000"], "atoms_Å": ["Mg 0.0000 0.0000 0.0000", "O 2.1022 0.0000 0.0000"], "static_permittivity_in_r2SCAN_xx_yy_zz": [9.8, 9.8, 9.8], "supercells": {"small": {"atoms": 78, "nearest_image_Å": 9.9}, "main": {"atoms": 160, "nearest_image_Å": 12.6, "matrix": [[1, 4, 5], [-1, -2, 3], [3, -2, -1]], "k_point": [0.23, -0.23, -0.25]}, "large": {"atoms": 350, "nearest_image_Å": 16}}}, "run_times": ["search of many r²SCAN relaxations, four at a time, in the small cell, 5 runs (79 atoms): 328 to 858 s each on 16 vCPUs (AMD EPYC).", "r²SCAN relaxation, in the main cell, 15 runs: 43 to 297 s each on 8 vCPUs (AMD EPYC).", "HSE06 band edges, in the primitive cell (2 atoms): 10 s on 32 vCPUs (AMD EPYC).", "r²SCAN band edges, in the primitive cell, 2 runs (2 atoms): 6 to 21 s each on 32 vCPUs (AMD EPYC).", "HSE06 relaxation, in the main cell, 4 runs: 5 to 9 s each on one H100.", "r²SCAN relaxation, in the large cell, 3 runs: 5 to 6 s each on one H100.", "PBE0 relaxation, in the main cell, 3 runs: 5 s each on one H100.", "PBE0 band edges, in the primitive cell (2 atoms): 7 s on 32 vCPUs (AMD EPYC)."]}